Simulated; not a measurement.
{"formula": "Sr12Pd6Bi", "space_group": "Im-3", "property": "magnetic ground state among collinear orders", "method": {"name": "r²SCAN", "program": "dft", "known_error": "On metals with no moment on V to Ni or in an f shell in our tests, it told rightly whether a magnet has a net moment or is an antiferromagnet in 4 of 7, gave moments to 7 of 18 that have no magnetic order, and made weak magnets' moments several times too large. Its competing phases and elements may have used any of our builds. Put on one zero, their energies agreed within 0.13 meV per atom in nine of ten, but about one magnetic run in fifty ended in another state."}, "notes": ["The moments are spins alone, and a site's is that within a sphere whose radius is about 0.4 of its atom's shortest bond.", "The values with spin–orbit coupling rest on a further run, with no atom moved and the spins started along c. All the others leave it out.", "The polarisation is averaged over about 0.1 eV."], "caution": "Some of these results are doubtful; see the notes after them.", "structure": {"cell": {"a": 10.959}, "sites": [["Sr", "24g", 0, 0.1813, 0.3103], ["Pd", "12e", 0.1222, 0, 0.5], ["Bi", "2a", 0, 0, 0]], "relaxed_in": "r²SCAN", "starting_structure": "a calculated one from the Alexandria database"}, "values": {"magnetic_order": "ferromagnetic", "kind_of_order_is_decided_in_this_method": false, "net_moment_μB_per_formula_unit": 1.61, "magnetisation_T": 0.029, "site_moments_μB": {"Pd": 0.04}, "spin_polarisation_at_fermi_level_percent": 14, "with_spin_orbit": {"net_spin_moment_μB_per_formula_unit": 1.33}, "without_it_on_the_same_k_points": {"net_spin_moment_μB_per_formula_unit": 1.28}, "list_of_orders": [{"order": "parallel spins", "energy_meV_per_magnetic_atom": 0}, {"order": "no moments", "energy_meV_per_magnetic_atom": 6.3}]}, "ground_state": {"method": "r²SCAN", "program": "dft", "energy_above_hull_meV_per_atom": 62}, "notes_on_the_results": {"notes": ["By their coarse meshes of k-points, the list's energies can be several meV off.", "The magnetic order is undecided, since the lowest states are too close to rank with confidence. One of them has no moments, and the values are for another. DFT often gives a metal weak moments that the real one lacks, so this one's may not be real.", "This is the lowest state found from five collinear starts. The list's distances and energies, per Pd, are from rougher runs with fewer k-points, on the structure relaxed from parallel spins. With the two compared states relaxed and with the full k-points, the best other state lies 3.3 meV per Pd higher. Most of the moment lies outside the spheres of the atoms that count as magnetic, so these energies aren't couplings between those atoms' spins."]}}